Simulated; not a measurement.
{"material": "amorphous Nb₅₉Ti₂₄Ta₁₁Ba₆ oxide", "family": "optical oxide films and glasses", "design": {"base": "Nb", "second": "Ti", "second_percent": 24, "third": "Ta", "third_percent": 11, "fourth": "Ba", "fourth_percent": 6}, "nominal_atomic_percent": {"Ba": 1.82, "Nb": 17.93, "O": 69.6, "Ta": 3.34, "Ti": 7.29}, "method": "One cell of this glass, which learned potentials quenched from the melt and DFT then relaxed. One cell's values scatter about the glass's. Springs kept the hot anions from pairing. So fast a quench leaves more disorder than a real glass has, and the composition may really crystallise or unmix. VASP then calculated the cells in r²SCAN+rVV10 at one k-point, without spin. A cell counts as relaxed if no force is over 0.15 eV/Å. A learned potential proposes how the ions follow a strain or a field, and directions in which it slides are pinned. That can leave one cell's modulus a fifth too high. The moduli are Voigt's averages, an upper bound. Neighbours are counted within 1.32 times the cation's usual distance to its three nearest anions, and their means are over the cations. The mean bond length averages each kind of bond's median. The formation energy is from the elements' crystals and molecules, whose runs had their own cutoff and k-meshes, with no correction. The electrons' responses are plain r²SCAN's. The spectrum is of independent electrons on a finer mesh, with the empty bands raised by HSE06's shift. Tauc's line is fitted where α is 30,000 to 200,000 per cm, and no gap is given where it ends well below the cells' lowest transitions. The index is at 633 nm, from ε∞ in a finite field, with that spectrum's dispersion.", "check_against_measurements": {"summary": "Against measurements on dense films and bulk glasses of oxides and oxynitrides, this method's mean error, and its root-mean-square error in a change, were: density 1% low and 5% (45 cases); Young's modulus 18% low and 21% (29 cases); index 1% high and 3% (34 cases); dielectric constant κ 3% low and 37% (76 cases); Tauc gap 13% low and 23% (31 cases, and 1 with no value). Over amorphous materials of all sorts, they were 1% high and 2% for 50 bond lengths, and 1% high and 13% for 53 coordination numbers. No formation energy or thermal conductivity was compared.", "properties": {"density": {"bar": "met", "least_change_taken_as_resolved": "12%"}, "Young's modulus": {"bar": "missed, with an error in a change of 21% (23% among films), against a bar of 11% and 64% for predicting no change", "least_change_taken_as_resolved": "26%"}, "refractive index": {"bar": "missed, with an error in a change of 4.1% among films, against a bar of 3.5% and 19% for predicting no change", "least_change_taken_as_resolved": "7%"}, "dielectric constant κ": {"bar": "missed, with an error in a change of 37% (45% among films), against a bar of 15% and 90% for predicting no change", "least_change_taken_as_resolved": "57%"}, "Tauc gap": {"bar": "missed, with an error in a change of 23%, against a bar of 9% and 39% for predicting no change", "least_change_taken_as_resolved": "26%"}, "mean bond length": {"bar": "missed, with an error in a change of 2.7% among films, against a bar of 2% and 22% for predicting no change", "least_change_taken_as_resolved": "4%"}, "mean coordination number": {"bar": "missed, with an error in a change of 13% (15% among films), against a bar of 10% and 69% for predicting no change", "least_change_taken_as_resolved": "17%"}}}, "atoms_in_the_cell": {"Ba": 2, "Nb": 18, "O": 71, "Ta": 4, "Ti": 7}, "density_g_per_cm3": 4.475, "youngs_modulus_gpa": 73.916, "mean_coordination": 5.742, "mean_bond_length_angstrom": 2.037, "formation_energy_ev_per_atom": -3.006, "static_dielectric_constant": 18.48, "refractive_index": 2.103, "tauc_gap_ev": 4.269, "bulk_modulus_gpa": 55.826, "shear_modulus_gpa": 28.889, "electronic_dielectric_constant": 4.207, "hse06_gap_between_levels_at_gamma_ev": 4.324, "failures": [], "structure_from_the_learned_potential": {"cubic_cell_side_angstrom": 11.526, "positions_angstrom": {"Ba": [[10.312, 2.412, 10.269], [8.48, 1.535, 6.169]], "Nb": [[4.969, 2.28, 6.258], [10.958, 8.172, 4.367], [5.511, 8.132, 3.141], [7.036, 5.431, 5.454], [0.573, 4.09, 7.441], [11.508, 3.264, 4.45], [5.4, 5.196, 2.151], [9.255, 9.771, 11.246], [8.469, 0.963, 1.979], [8.713, 3.997, 2.454], [4.217, 8.58, 9.239], [5.382, 10.345, 6.091], [0.871, 0.726, 7.086], [6.178, 2.384, 9.841], [2.437, 6.115, 3.602], [3.055, 2.77, 3.545], [9.637, 5.981, 6.998], [2.222, 1.082, 0.502]], "O": [[2.262, 5.404, 10.653], [8.068, 6.965, 5.678], [6.076, 6.075, 3.862], [10.788, 4.409, 5.787], [8.284, 4.688, 6.805], [4.969, 9.435, 10.896], [1.044, 2.674, 6.205], [8.232, 4.551, 4.152], [5.612, 5.661, 6.71], [1.235, 7.365, 4.121], [9.069, 7.196, 8.267], [4.17, 1.719, 4.6], [3.64, 3.617, 6.514], [3.91, 7.065, 2.753], [5.78, 4.06, 10.475], [5.033, 2.275, 8.328], [5.618, 8.57, 4.946], [7.132, 9.7, 0.304], [9.651, 8.932, 1.385], [8.822, 2.562, 0.993], [10.8, 7.127, 5.983], [4.17, 4.862, 0.811], [7.529, 8.303, 3.154], [1.25, 3.171, 8.94], [8.241, 2.07, 3.409], [3.756, 4.504, 8.819], [6.738, 0.267, 1.856], [8.589, 9.867, 9.418], [0.808, 11.488, 5.412], [1.227, 0.28, 10.6], [6.656, 3.941, 1.968], [0.68, 10.597, 8.096], [10.011, 7.222, 3.181], [5.986, 0.786, 10.899], [3.334, 6.189, 5.312], [1.71, 4.27, 4.118], [10.974, 4.829, 11.3], [5.922, 0.612, 6.598], [1.167, 2.768, 0.486], [1.696, 5.465, 7.22], [10.606, 3.829, 2.876], [5.139, 9.631, 2.194], [6.204, 6.984, 1.385], [4.722, 9.74, 7.879], [9.584, 9.384, 5.026], [3.887, 10.625, 5.308], [6.406, 8.036, 9.293], [1.336, 1.878, 3.676], [8.236, 7.636, 11.329], [3.34, 2.191, 1.881], [2.636, 1.18, 7.746], [2.506, 9.141, 9.754], [3.72, 7.158, 8.104], [10.617, 1.629, 4.581], [10.803, 1.441, 7.691], [7.328, 9.287, 6.87], [3.346, 2.114, 10.513], [6.346, 3.26, 5.692], [1.131, 0.251, 1.846], [8.757, 5.633, 1.599], [11.031, 9.515, 10.577], [1.5, 5.657, 1.953], [7.833, 2.352, 9.183], [10.587, 4.912, 8.287], [4.716, 6.953, 10.582], [9.211, 0.024, 0.149], [9.953, 0.031, 2.74], [0.264, 9.773, 3.599], [7.06, 10.657, 4.804], [3.701, 11.432, 0.664], [4.062, 4.433, 3.37]], "Ta": [[5.544, 10.9, 0.596], [1.103, 4.672, 0.377], [0.16, 0.121, 3.523], [3.731, 5.564, 7.04]], "Ti": [[8.617, 7.491, 1.786], [7.813, 9.07, 4.997], [4.142, 5.254, 10.531], [3.089, 2.627, 8.873], [0.991, 10.184, 9.787], [6.435, 7.999, 11.229], [7.885, 8.582, 8.411]]}}, "structure_relaxed_by_dft": {"cubic_cell_side_angstrom": 11.54, "positions_angstrom": {"Ba": [[10.299, 2.416, 10.35], [8.564, 1.891, 6.261]], "Nb": [[5.002, 2.257, 6.211], [10.975, 8.152, 4.347], [5.51, 8.151, 3.182], [6.994, 5.451, 5.477], [0.499, 3.934, 7.511], [11.537, 3.267, 4.445], [5.4, 5.223, 2.142], [9.249, 9.802, 11.287], [8.473, 0.97, 2.018], [8.721, 4.012, 2.484], [4.212, 8.589, 9.233], [5.445, 10.387, 6.109], [0.882, 0.788, 7.096], [6.204, 2.339, 9.801], [2.448, 6.106, 3.581], [3.06, 2.785, 3.553], [9.648, 5.963, 7.014], [2.234, 1.081, 0.516]], "O": [[2.308, 5.416, 10.624], [8.044, 6.976, 5.723], [6.076, 6.086, 3.871], [10.736, 4.294, 5.818], [8.257, 4.689, 6.824], [4.953, 9.439, 10.903], [1.15, 2.683, 6.173], [8.243, 4.588, 4.176], [5.555, 5.666, 6.698], [1.229, 7.369, 4.051], [9.133, 7.214, 8.275], [4.215, 1.715, 4.549], [3.684, 3.6, 6.468], [3.934, 7.054, 2.748], [5.804, 4.018, 10.426], [5.038, 2.227, 8.3], [5.557, 8.588, 4.982], [7.133, 9.717, 0.285], [9.577, 8.973, 1.414], [8.829, 2.568, 1.031], [10.805, 7.034, 5.938], [4.222, 4.843, 0.766], [7.516, 8.287, 3.192], [1.305, 3.151, 9.028], [8.254, 2.094, 3.443], [3.77, 4.442, 8.809], [6.729, 0.279, 1.862], [8.6, 9.872, 9.441], [0.837, 11.515, 5.447], [1.241, 0.281, 10.619], [6.665, 3.967, 2.004], [0.481, 10.743, 8.151], [10.005, 7.241, 3.154], [6.004, 0.762, 10.885], [3.25, 6.185, 5.336], [1.701, 4.278, 4.111], [11.013, 4.858, 11.291], [6.034, 0.644, 6.58], [1.169, 2.77, 0.456], [1.652, 5.311, 7.266], [10.619, 3.84, 2.882], [5.158, 9.634, 2.194], [6.242, 6.994, 1.393], [4.761, 9.735, 7.89], [9.623, 9.35, 5.071], [3.935, 10.737, 5.374], [6.424, 8.054, 9.295], [1.349, 1.882, 3.681], [8.227, 7.651, 11.34], [3.32, 2.223, 1.877], [2.63, 1.129, 7.761], [2.486, 9.197, 9.665], [3.714, 7.11, 8.153], [10.649, 1.619, 4.601], [10.916, 1.776, 7.714], [7.343, 9.293, 6.889], [3.391, 2.101, 10.541], [6.336, 3.32, 5.667], [1.147, 0.271, 1.862], [8.752, 5.638, 1.594], [11.047, 9.551, 10.637], [1.539, 5.615, 1.925], [7.862, 2.319, 9.127], [10.552, 4.862, 8.305], [4.743, 6.953, 10.6], [9.186, 0.044, 0.176], [9.979, 0.048, 2.746], [0.255, 9.787, 3.625], [7.072, 10.612, 4.779], [3.713, 11.458, 0.675], [4.043, 4.463, 3.347]], "Ta": [[5.563, 10.912, 0.602], [1.137, 4.673, 0.332], [0.169, 0.125, 3.547], [3.658, 5.528, 7.053]], "Ti": [[8.558, 7.484, 1.776], [7.858, 9.049, 5.031], [4.176, 5.241, 10.505], [3.121, 2.588, 8.9], [0.95, 10.221, 9.788], [6.42, 8.007, 11.217], [7.92, 8.585, 8.422]]}}, "run_times": ["melt and quench on the learned potential PET-MAD-S 1.6 (with VASP's single points, to correct its pressure), 6 runs (98 to 102 atoms): 7,977 to 8,706 s each on 4 vCPUs (AMD EPYC, Intel Xeon).", "r²SCAN+rVV10 relaxation in VASP, 6 runs (98 to 102 atoms): 700 to 1,755 s each on 16 vCPUs (AMD EPYC, Intel Xeon).", "r²SCAN response to a field in VASP, 4 runs (98 to 102 atoms): 3,051 to 4,294 s each on 16 vCPUs (AMD EPYC, Intel Xeon).", "r²SCAN response to a field in VASP (again, by damped steps, as the Born charges had missed their sum rule), 3 runs (98 to 102 atoms): 3,084 to 6,692 s each on 16 vCPUs (AMD EPYC, Intel Xeon).", "r²SCAN+rVV10 force constants in VASP, 4 runs (98 to 102 atoms): 886 to 1,309 s each on 16 vCPUs (AMD EPYC, Intel Xeon).", "r²SCAN+rVV10 elastic constants in VASP, 4 runs (98 to 102 atoms): 1,253 to 4,883 s each on 16 vCPUs (AMD EPYC).", "HSE06 levels in VASP, 4 runs (98 to 102 atoms): 372 to 506 s each on 16 vCPUs (AMD EPYC, Intel Xeon).", "r²SCAN optical spectrum in VASP, 4 runs (98 to 102 atoms): 791 to 1,919 s each on 16 vCPUs (AMD EPYC, Intel Xeon).", "r²SCAN+rVV10 elastic constants in VASP, with no result, 2 runs: 1,712 to 2,892 s each on 16 vCPUs (AMD EPYC)."]}